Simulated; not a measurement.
{"formula": "C18H12Lu2O14", "space_group": "P-1", "property": "point defect", "of": {"defect": "C vacancy", "site": ["C", "2i", 0.1281, 0.4477, 0.0839]}, "method": {"name": "DD-RSH-CAM supercell at one k-point, with the atoms held where r²SCAN+rVV10 left them after a search in PBEsol, and corrected for its size", "program": "VASP 6.6.1, with our DFT code for the band gap and the permittivities, and pydefect 0.10.1 for the correction"}, "notes": ["Only the nearest neighbours are listed, so longer bonds may be left out.", "The remaining notes are on the crystal's structure and ground state.", "The gap in r²SCAN+rVV10 is typically 20 to 30% too narrow, by our tests."], "caution": "Some of these results are doubtful; see the notes after them.", "structure": {"cell": {"a": 6.957, "b": 7.426, "c": 10.077, "alpha": 74.88, "beta": 71.67, "gamma": 87.99}, "sites": [["Lu", "2i", 0.1886, 0.2836, 0.4863], ["H", "2i", 0.228, 0.4101, 0.1489], ["H", "2i", 0.182, 0.8046, 0.0889], ["H", "2i", 0.3398, 0.3887, 0.8959], ["H", "2i", 0.276, 0.6606, 0.332], ["H", "2i", 0.4314, 0.8085, 0.8497], ["H", "2i", 0.4937, 0.5859, 0.333], ["C", "2i", 0.0639, 0.4905, 0.8565], ["C", "2i", 0.126, 0.4659, 0.7077], ["C", "2i", 0.1281, 0.4477, 0.0839], ["C", "2i", 0.1913, 0.4373, 0.9415], ["C", "2i", 0.212, 0.9886, 0.2794], ["C", "2i", 0.3222, 0.8888, 0.0496], ["C", "2i", 0.3602, 0.997, 0.1339], ["C", "2i", 0.4176, 0.9285, 0.5575], ["C", "2i", 0.4613, 0.8909, 0.9161], ["O", "2i", 0.0317, 0.5374, 0.6193], ["O", "2i", 0.1117, 0.8344, 0.3485], ["O", "2i", 0.198, 0.1291, 0.3273], ["O", "2i", 0.2471, 0.9887, 0.6062], ["O", "2i", 0.2672, 0.357, 0.6723], ["O", "2i", 0.3583, 0.5502, 0.3346], ["O", "2i", 0.4707, 0.7638, 0.5921]], "relaxed_in": "r²SCAN+rVV10", "starting_structure": "a measured one from the Crystallography Open Database"}, "values": {"host_band_gap_eV": 5.89, "stable_charges": [1, 0, -1], "further_charges_may_be_stable": true, "transition_levels": [{"charges": "+1/0", "above_valence_band_eV": 1.04, "below_conduction_band_eV": 4.85}, {"charges": "0/-1", "above_valence_band_eV": 5.48, "below_conduction_band_eV": 0.41}]}, "ground_state": {"method": "r²SCAN+rVV10", "program": "our DFT code", "energy_above_hull_meV_per_atom": 130, "magnetic_order": "none"}, "notes_on_the_results": {"notes": ["Charges from +2 to −2 were calculated, in a supercell of 92 atoms whose images lie 10.0 Å apart. There, at one mean-value k-point, away from Γ, VASP relaxed eleven defect structures with PBEsol, and then, with r²SCAN+rVV10, the best at each charge that the defect held. A relaxation stops, often at its first step in the second functional, once it is predicted to gain under 4 meV more in the first or 8 meV in the second, and that gain is counted. One that runs out of steps may have up to 50 meV left. The size correction (after Kumagai and Oba) uses a static permittivity of 4.1 to 5.9 by axis. Of three sites it is on the one that is lowest at a charge of 0, by 2.00 and 2.07 eV in PBEsol. Its other charges were started only there, and on another site its levels may differ. Of the nine sites that C has, only three were calculated.", "VASP then ran DD-RSH-CAM on three of the defect's structures and on the perfect cell, with the atoms held. Those are the states that were stable in r²SCAN or might become so, and the hybrid hasn't tested any other charge. The valence-band top is the perfect cell's highest level, moved by r²SCAN's step from its k-point to the true top, and the gap of 5.9 eV is DD-RSH-CAM's by our DFT code. DD-RSH-CAM's share of exact exchange falls from 100% at short range to 35% at long range, which is the inverse of the crystal's electronic permittivity, and is half way between at 0.4 Å.", "As the Fermi level rises through the gap, the defect's charge seems to go from +1 to 0, then −1. (+1/0) lies 1.04 eV above the valence-band top and 4.85 eV below the conduction-band bottom. (0/−1) lies 5.48 eV above the valence-band top and 0.41 eV below the conduction-band bottom.", "Counting from the valence-band top, the study from r²SCAN+rVV10's energies, in HSE06's gap of 4.3 eV, has (+1/0) at 0.46 eV; (0/−1) at 4.12 eV. That puts (+1/0) 3.87 eV and (0/−1) 0.20 eV below HSE06's conduction-band bottom.", "At a charge of 0, one H atom nearby moves 2.1 Å, into the empty site, and then has 1 C at 1.10 Å, while one other H atom moves 1.3 Å towards the site, and 3 atoms have between them formed 1 C–H bond of 1.10 Å and 1 C–C bond of 1.52 Å. At a charge of −1, with one unpaired electron and 68% of the atoms' spin on five C and one O, one H atom nearby moves 2.1 Å, into the empty site, and then has 1 C at 1.10 Å, while one other H atom moves 1.3 Å towards the site, and 3 atoms have between them formed 1 C–H bond of 1.10 Å and 1 C–C bond of 1.54 Å. At a charge of +1, with one unpaired electron and 67% of the atoms' spin on two C, one H atom nearby moves 1.9 Å, into the empty site, and then has 1 C at 1.10 Å, while one other H atom moves 1.5 Å towards the site, and 3 atoms have between them formed 1 C–H bond of 1.10 Å and 1 C–C bond of 1.51 Å.", "At a charge of −1, DD-RSH-CAM leaves a force of 1.4 eV/Å, net of any in the perfect cell, on an atom, so that state might gain up to some tenths of an eV by relaxing.", "The study in r²SCAN has these doubts, which the hybrid hasn't tested. A separate search, for the crystal's doping limits, found this defect lower, with a formation energy at the valence-band top of 9.29 eV at a charge of −2, though perhaps on another site. So a stable charge or a level may be missing or wrong here.", "In the study in r²SCAN, the last hole at a charge of +1 is bound hardly more deeply, if at all, than one that traps itself in the perfect crystal, which gains 1.21 eV with its self-interaction avoided. So it may belong or pass to the host, and that charge may not be stable. In the study in r²SCAN, the last electron at a charge of −1 is bound hardly more deeply, if at all, than one that traps itself in the perfect crystal, which gains perhaps 0.57 eV with its self-interaction avoided. So it may belong or pass to the host, and that charge may not be stable. In our tests on nine oxides of Zn, Cd or main-group metals, DD-RSH-CAM's gap was always wider than the measured one, by 0.7 eV on average. So this gap may be too wide, and levels may lie nearer one edge or both than is given."], "on_the_method": {"known_error": "This sort of defect wasn't checked systematically, but donors' levels deeper than 0.1 eV were 0.4 eV from measured ones on average, and anion vacancies' 0.2 eV."}}, "run_times": {"this_property": ["Our DFT code, r²SCAN DFPT permittivity and Born charges with their ground state (46 atoms, 24 k-points, further k-points of its own for the field's response): 66 s on 16 vCPUs (Intel Xeon).", "Our DFT code, RPA@r²SCAN dielectric matrix at one q-point with its ground state (46 atoms, 2 k-points, 1,988 empty bands, 150 eV screening cutoff): 2.2 min on 16 vCPUs (Intel Xeon).", "Our DFT code, DD-RSH-CAM single point (46 atoms, 12 k-points): 5.5 min on 16 vCPUs (Intel Xeon).", "Our DFT code, DD-RSH-CAM's screened stand-in single point with band energies (46 atoms, 12 k-points, bands at 3 k-points): 5.7 min on 16 vCPUs (Intel Xeon).", "Our DFT code, r²SCAN single point, 2 runs (46 atoms): 8 s (24 k-points) and 24 s (100 k-points) on 16 vCPUs (AMD EPYC).", "Our DFT code, r²SCAN single point with band energies, 3 runs (46 atoms, 24 k-points): from 16 s (bands at 15 k-points) to 28 s (bands at 108 k-points) on 16 vCPUs, summing to 61 s.", "Our DFT code, HSE06 single point with band energies (46 atoms, 12 k-points, bands at 3 k-points): 2.6 min on 16 vCPUs (AMD EPYC).", "Our DFT code, r²SCAN single point with band energies (46 atoms, 48 k-points, bands at 4 k-points): 8 s on 16 vCPUs (AMD EPYC).", "Our DFT code, r²SCAN DFPT Γ-point phonons, permittivity and Born charges with their ground state (46 atoms, 24 k-points, further k-points of its own for the field's response): 4.3 min on 16 vCPUs (Intel Xeon).", "pydefect, finite-size charge corrections, 14 runs: 2 to 3 s each on 4 vCPUs, summing to 33 s.", "Its runs, timed or not, include those on the perfect crystal, and the semilocal search for the defect's structures."]}}